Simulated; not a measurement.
{"material": "amorphous Al₃₉Si₃₁Hf₂₁Zr₉ oxide", "nominal_atomic_percent": {"Al": 13.9, "Hf": 7.49, "O": 64.35, "Si": 11.05, "Zr": 3.21}, "how_its_cells_were_made": "The learned potential PET-MAD-S 1.6 cooled 6 melts of about 100 atoms (starting temperature 3900 to 4500 K) at 86 to 99 K/ps, with its pressure corrected to DFT's, to 45% of their starting temperature, and then to 300 K in a few ps. VASP, in r²SCAN+rVV10 without spin, then relaxed each glass's atoms and volume at 0 K. Springs kept the hot anions from pairing. So fast a quench leaves more disorder than a real glass has, and the composition may really crystallise or unmix.", "cells": 6, "density": {"method": "The volume that VASP's r²SCAN+rVV10 gave after the learned potential's quench.", "known_error": "It was 4% from the measured density (root mean square) in 45 oxide glasses and dense films.", "g_per_cm3": 4.59}, "thermal_conductivity": {"method": "Calculated by the harmonic theory of Allen and Feldman, in r²SCAN+rVV10 without spin, by our plane-wave PAW DFT code. That relaxed each cell's atoms again at its volume, to 0.003 eV/Å, and found its force constants by perturbation theory, at 500 eV and Γ. They were interpolated to 4×4×4 wavevectors, with the long-ranged forces of the Born charges. A mode's diffusivity sums its couplings to the others by the heat flux, and we gave that sum's delta function a Gaussian's standard deviation of 1.4 meV, which is four spacings of the lower half of the modes. The modes have Bose–Einstein statistics, and the structure is frozen at every temperature. Anharmonicity, the long free paths of sound waves, any electrons' heat and a film's interfaces are left out.", "known_error": "It usually reads low, and it failed its check on films. For about 55 bulk oxide glasses at room temperature, it gave a median 0.8 of the measured value, and 0.65 to 1.1 for eight in ten. About a quarter of those were measured as diffusivities, which we multiplied by our own heat capacities. For 19 oxide and nitride films the median was 0.8 too, but that range was 0.5 to 1.6, and it predicted the changes between one laboratory's films no better than assuming none. In–Zn and In–Ga–Zn oxides read 0.45 to 0.75, and no oxide of Hf or Zr could be checked. Other temperatures are nearly unchecked, and the cold values can be much lower still, as Si₃N₄'s was at 100 K.", "numerical_tests": "In tests on three to fourteen oxide cells each, other k-points, a higher cutoff or HSE06 moved the value at 300 K by under 2%. Twice the atoms moved Al₂O₃'s by 2%, and SiO₂'s by −1 ± 8%. VASP's force constants, with our own sum, agreed within 3% in two cells.", "at_300_k_w_per_m_k": 0.866, "its_standard_error_over_the_cells": 0.009, "by_cell_at_300_k_w_per_m_k": {"1": 0.866, "2": 0.847, "3": 0.871, "4": 0.894, "5": 0.834, "6": 0.885}, "thermal_diffusivity_at_300_k_mm2_per_s": 0.382, "by_temperature_w_per_m_k": {"100 K": 0.381, "150 K": 0.559, "200 K": 0.693, "250 K": 0.793, "300 K": 0.866, "400 K": 0.963, "500 K": 1.02, "600 K": 1.06}}, "minimum_thermal_conductivity": {"method": "Cahill and Pohl's formula, for comparison, with the speeds of sound from Voigt's averages of VASP's r²SCAN+rVV10 elastic constants. For those a learned potential proposed how the ions follow a strain.", "known_error": "For about 75 oxides and nitrides, the value at 300 K was a median 1.0 times the measured one, and 0.7 to 1.6 for eight in ten. Such cells' Young's moduli average about a fifth under the measured ones, so the speeds are probably a tenth low.", "longitudinal_and_transverse_speeds_km_per_s": [5.74, 3.2], "at_300_k_w_per_m_k": 1.1, "at_high_temperature_w_per_m_k": 1.3}, "thermodynamics": {"method": "Our harmonic sums over the same r²SCAN+rVV10 modes of our DFT code, at constant volume.", "known_error": "They weren't checked against measurements. They leave out anharmonicity, expansion, the glass transition and the configurational entropy.", "heat_capacity_j_per_g_k": {"100 K": 0.174, "150 K": 0.278, "200 K": 0.366, "250 K": 0.438, "300 K": 0.494, "400 K": 0.573, "500 K": 0.623, "600 K": 0.655}, "vibrational_entropy_at_300_k_j_per_k_and_mole_of_atoms": 15.5, "zero_point_energy_mev_per_atom": 88.2}, "vibrations": {"method": "Our sums over the same harmonic r²SCAN+rVV10 modes and Allen–Feldman diffusivities of our DFT code, with the cells pooled. A participation ratio is 1 where all atoms share a mode's energy equally.", "known_error": "They weren't checked against measurements. In four cells of various glasses, VASP's wavenumbers agreed within about 5 cm⁻¹ (root mean square). So small a cell describes the lowest band poorly, and overstates a localised mode's participation ratio.", "columns": ["per cent of the modes", "their mean diffusivity in mm²/s", "per cent of the conductivity at 300 K", "their mean participation ratio at Γ", "per cent of the infrared intensity at Γ, by the Born charges of every cell"], "by_wavenumber_per_cm": {"0 to 100": [5.6, 0.668, 14.7, 0.17, 0.5], "100 to 200": [13.3, 0.453, 22.9, 0.34, 2.5], "200 to 300": [14.4, 0.413, 21.0, 0.43, 5.6], "300 to 400": [13.6, 0.364, 15.6, 0.44, 10.1], "400 to 500": [12.2, 0.328, 11.0, 0.4, 13.1], "500 to 600": [10.3, 0.272, 6.5, 0.34, 11.1], "600 to 700": [7.6, 0.266, 3.8, 0.28, 12.8], "700 to 800": [6.7, 0.226, 2.2, 0.21, 11.3], "800 to 900": [5.7, 0.172, 1.1, 0.16, 10.3], "900 to 1000": [4.7, 0.154, 0.6, 0.11, 8.5], "1000 to 1100": [3.6, 0.152, 0.4, 0.08, 8.1], "1100 to 1200": [1.9, 0.188, 0.2, 0.06, 5.6], "1200 to 1300": [0.2, 0.061, 0.0, 0.02, 0.4]}}, "dielectric_response": {"method": "Perturbation theory in r²SCAN+rVV10 by our DFT code, on a shifted 2×2×2 mesh, with the ions' part from the harmonic modes at Γ. One soft mode can dominate that part in a cell, so these are medians over every cell.", "known_error": "These weren't themselves checked against measurements. In 356 oxide cells both constants were a median 2% above those of a method in VASP, whose static constant erred by about 25% against measured oxides. That one was 1.6 to 1.8 times too high for five of nine films with much La or Zr, and only 0.4 to 0.6 of the four highest measured constants, those of Nb₂O₅, SrTa₂O₆, LaLuO₃ and a bismuth borate.", "electronic_dielectric_constant": 3.15, "static_dielectric_constant": 9.61, "mean_born_charges_e": {"Al": 2.87, "Hf": 4.6, "O": -1.97, "Si": 3.37, "Zr": 4.6}}, "run_times": ["r²SCAN+rVV10 relaxation, perturbation theory with a field and Allen–Feldman sums in our DFT code, 6 runs (98 to 101 atoms): 472 to 668 s each on 16 vCPUs (AMD EPYC)."]}